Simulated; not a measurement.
{"formula": "Sc2MgN", "space_group": "Cmcm", "property": "electric field gradients and quadrupole couplings", "method": {"name": "r²SCAN", "program": "dft", "known_error": "In our tests on 74 crystals, none a known magnet or with a U, 83 quadrupole couplings lay typically 10% from the measured ones, but small ones can be far off, and in four salts with nearly degenerate d orbitals Fe's Mössbauer splittings were mostly 1.6 to 3 times too large."}, "notes": ["The gradients are for atoms at rest. Vzz is the tensor's principal value of largest size. A coupling is the size of eQVzz/h, for the isotope's tabulated quadrupole moment Q (Stone, IAEA, INDC(NDS)-0833, 2021). A site's number counts its element's sites in the structure's order.", "The gradients are those of the magnetic state, whose order, uneven filling of the orbitals or slight distortion can give a site a gradient or an asymmetry that the structure's symmetry forbids. Where it makes a site's atoms differ, the largest is given. An NQR line leaves out the hyperfine field of that order, which would split it."], "caution": "Some of these results are doubtful; see the notes after them.", "structure": {"cell": {"a": 3.203, "b": 18.86, "c": 4.596}, "sites": [["Sc", "4c", 0, 0.125, 0.25], ["Sc", "4c", 0, 0.2862, 0.25], ["Mg", "4c", 0, 0.4569, 0.25], ["N", "4c", 0, 0.7051, 0.25]], "relaxed_in": "r²SCAN", "starting_structure": "a calculated one from the Alexandria database"}, "values": {"sites": {"Sc1": {"Vzz_1e21_V_per_m2": 4.45, "asymmetry": 0.62, "Vzz_axis": "along c", "isotope": "45Sc", "quadrupole_coupling_size_MHz": 23.7, "highest_NQR_line_MHz": 4.86}, "Sc2": {"Vzz_1e21_V_per_m2": -1.22, "asymmetry": 0.37, "Vzz_axis": "along c (towards a neighbouring N)", "isotope": "45Sc", "quadrupole_coupling_size_MHz": 6.47, "highest_NQR_line_MHz": 1.37}, "Mg": {"Vzz_1e21_V_per_m2": 1.48, "asymmetry": 0.44, "isotope": "25Mg", "quadrupole_coupling_size_MHz": 7.11, "highest_NQR_line_MHz": 2.06}, "N": {"Vzz_1e21_V_per_m2": 0.87, "asymmetry": 0.72, "isotope": "14N", "quadrupole_coupling_size_MHz": 0.432, "highest_NQR_line_MHz": 0.401}}}, "ground_state": {"method": "r²SCAN", "program": "dft", "energy_above_hull_meV_per_atom": 59, "magnetic_order": "ferromagnetic", "kind_of_order_is_decided_in_this_method": false}, "notes_on_the_results": {"notes": ["At Mg and N, a coarser mesh of k-points may change the gradient by up to a quarter, or by 0.04 × 10²¹ V/m² where it is small.", "The remaining notes are on the crystal's structure and ground state.", "The magnetic order is undecided, since the lowest states are too close to rank with confidence. DFT often gives a metal weak moments that the real one lacks, so this one's may not be real."]}, "run_times": {"this_property": ["r²SCAN single point with electric field gradients, 2 runs (8 atoms, spin-polarised): 36 s (1,440 k-points) and 83 s (3,000 k-points) on 16 vCPUs (AMD EPYC)."]}}